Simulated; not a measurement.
{"formula": "Li3MnF5", "space_group": "P-1", "property": "relaxed structure and formation energy", "method": {"name": "r²SCAN+U (U = 1.7 eV on Mn)", "program": "dft", "known_error": "On oxides and halides with a U in our tests, it missed measured formation enthalpies by 0.03 eV per atom and volumes by 1% on average. Its competing phases and elements may have used any of our builds. Put on one zero, their energies agreed within 0.13 meV per atom in nine of ten, but about one magnetic run in fifty ended in another state."}, "notes": ["A learned potential took the relaxation's first steps, and DFT finished it. No distortion of lower symmetry was looked for, except any that an order of spins or orbitals brings, so the crystal may be unstable against one.", "The hull is built from a list of measured and predicted phases of these elements, in the same method. Most of those were relaxed by a learned potential and then loosely by DFT, which in a few left the potential's cell as it was.", "The energies of the metals with a U, and of O₂, F₂ and Cl₂, each have a shift that is fitted to measured formation enthalpies.", "In our tests on fluorides of Cr and Co, the method favoured the metal's higher valence by about 0.2 eV per metal atom, which bears on the energy above the hull.", "A label such as Li1 counts that element's sites, in the structure's order.", "The formation energy is relative to bcc Li, Mn's fitted energy and F₂'s fitted energy.", "Our list of phases has no other structure of this formula, so none was compared.", "The relaxed crystal is itself among the listed phases, one from the Materials Project.", "In our tests on five chlorides and bromides, the gap in r²SCAN with a U was up to 1.5 eV too narrow. We have tested no fluoride, whose gap may be several eV too narrow.", "r²SCAN+U can choose the wrong magnetic order, or give one to a crystal that really has none."], "structure": {"cell": {"a": 5.033, "b": 5.569, "c": 7.713, "alpha": 96.74, "beta": 108.17, "gamma": 111.68}, "sites": [["Li", "2i", 0.0616, 0.4406, 0.7019], ["Li", "2i", 0.3168, 0.5424, 0.0907], ["Li", "2i", 0.3317, 0.9738, 0.7016], ["Mn", "1a", 0, 0, 0], ["Mn", "1h", 0.5, 0.5, 0.5], ["F", "2i", 0.0417, 0.2858, 0.4605], ["F", "2i", 0.1215, 0.7029, 0.9261], ["F", "2i", 0.2513, 0.2516, 0.8613], ["F", "2i", 0.3656, 0.737, 0.329], ["F", "2i", 0.4452, 0.2548, 0.2394]], "relaxed_in": "r²SCAN+U (U = 1.7 eV on Mn)", "before_relaxation": {"source": "a calculated one from the Alexandria database", "space_group": "P-1", "cell": {"a": 5.134, "b": 5.694, "c": 7.867, "alpha": 97.04, "beta": 107.97, "gamma": 112.02}, "sites": [["Li", "2i", 0.0595, 0.44, 0.7018], ["Li", "2i", 0.3161, 0.5412, 0.0896], ["Li", "2i", 0.3325, 0.9731, 0.7027], ["Mn", "1a", 0, 0, 0], ["Mn", "1h", 0.5, 0.5, 0.5], ["F", "2i", 0.0442, 0.2887, 0.4603], ["F", "2i", 0.1221, 0.7051, 0.9276], ["F", "2i", 0.2487, 0.251, 0.8623], ["F", "2i", 0.3706, 0.7344, 0.331], ["F", "2i", 0.4423, 0.2515, 0.24]]}}, "values": {"formation_energy_eV_per_atom": -3.047, "energy_above_hull_meV_per_atom": 59, "band_gap_eV": 4.61, "gap_is_direct": false, "least_direct_gap_eV": 4.65, "density_g_per_cm3": 3.08, "volume_Å3_per_atom": 10.23, "magnetic_order": "ferrimagnetic", "kind_of_order_is_decided_in_this_method": true, "net_moment_μB_per_formula_unit": 0.0, "dimensions_of_bonding": 3, "is_polar": false, "nearest_neighbours_Å": {"Li–F": 1.81, "Mn–F": 2.04}, "neighbours": {"Li1 and Li2": "6 F at 1.87 to 2.29 Å [LiF₆ octahedron, uneven bonds, angles 79 to 102°]", "Li3": "5 F (4 at 1.81 to 2.10 and 1 at 2.64 Å) and 1 Li at 2.58 Å [3 more F at 3.04 to 3.10 Å]", "Mn1 and Mn2": "6 F at 2.04 to 2.21 Å [MnF₆ octahedron, angles 79 to 101°]", "F1": "3 Li (1 at 1.81, 1 at 1.91 and 1 at 2.19 Å) and 1 Mn at 2.07 Å", "F2": "4 Li (3 at 1.87 to 2.07 and 1 at 2.64 Å) and 1 Mn at 2.04 Å", "F3": "4 Li (1 at 1.93, 1 at 1.96 and 2 at 2.10 Å) and 1 Mn at 2.14 Å", "F4": "3 Li (1 at 1.86, 1 at 1.92 and 1 at 1.93 Å) and 1 Mn at 2.11 Å", "F5": "3 Li (1 at 1.99, 1 at 2.24 and 1 at 2.29 Å) and 2 Mn at 2.17 and 2.21 Å"}, "shortest_distances_of_other_pairs_Å": {"Li–Mn": 2.72, "Mn–Mn": 3.9}, "lowest_mixture_of_other_formulas": [{"formula": "LiF", "space_group": "Fm-3m", "share_of_atoms": 0.667, "formation_energy_eV_per_atom": -3.182, "structure_is_from": "the Materials Project"}, {"formula": "MnF2", "space_group": "P4_2/mnm", "share_of_atoms": 0.333, "formation_energy_eV_per_atom": -2.953, "structure_is_from": "the Materials Project"}], "energy_above_that_mixture_meV_per_atom": 59}, "notes_on_the_results": {"notes": ["Through its 6 F, Li1 shares a face with 1 Li, edges with 4 Li and 2 Mn, and corners with 3 Li (Li–F–Li 111 to 147°) and 3 Mn. Through its 6 F, Li2 shares a face with 1 Mn, edges with 6 Li and 1 Mn, and corners with 4 Li (Li–F–Li 127 to 160°) and 2 Mn. Through its 5 F, Li3 shares a face with 1 Li, edges with 1 Li and 1 Mn, and corners with 7 Li (Li–F–Li 111 to 160°) and 4 Mn. Through its 6 F, Mn1 shares faces with 2 Li, edges with 2 Li, and corners with 12 Li and 2 Mn (Mn–F–Mn 126°). Through its 6 F, Mn2 shares edges with 6 Li, and corners with 6 Li and 2 Mn (Mn–F–Mn 126°).", "Its opposed Mn moments are equal, as in an antiferromagnet, and it counts as ferrimagnetic only because no symmetry relates their sites.", "Occupations of the d shells' natural orbitals, out of 1 for each spin, with U = 1.7 eV on Mn: Mn1, majority 1.00 × 4, 0.99 and minority 0.08, 0.06, 0.03, 0.02 × 2; Mn2, majority 1.00 × 4, 0.99 and minority 0.08, 0.07, 0.03, 0.02 × 2.", "The band gap is indirect, from the zone-boundary point k = (0, 0.5, 0) to Γ. Both edges of the gap belong to the spin of the negative moments. The least direct gap within one spin lies at Γ. Here k is in the reciprocal axes of the conventional cell."]}, "run_times": {"relaxation_and_ground_state": ["The learned potential PET-OMat, first guess at the structure, which DFT may not use (18 atoms): 14 s on 4 vCPUs (Intel Xeon).", "r²SCAN+U single point, 16 runs (spin-polarised): from 4 s (18 atoms, 60 k-points) to 29 s (36 atoms, 20 k-points, light settings) on 16 vCPUs, summing to 3.1 min.", "r²SCAN+U single point, 2 runs (18 atoms, 40 k-points, spin-polarised, light settings): 8 to 11 s each on 4 vCPUs (Intel Xeon).", "r²SCAN+U relaxation (18 atoms, 60 k-points, spin-polarised, 6 steps): 19 s on 16 vCPUs (Intel Xeon).", "r²SCAN+U single point with band energies, 2 runs (18 atoms, 252 k-points, spin-polarised): 18 s (bands at 29 k-points) and 48 s (bands at 191 k-points) on 16 vCPUs (Intel Xeon).", "Together these used 75 vCPU-minutes."]}}